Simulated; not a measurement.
{"formula": "TlPuS2", "space_group": "R-3m", "property": "orbital make-up of the electronic states", "method": {"name": "r²SCAN+rVV10, with Löwdin's projections of the states", "program": "our DFT code", "known_error": "In our tests on 61 crystals, our DFT code and VASP agreed within 0.05 eV on a centre and 1 point on a share nine times in ten, but another choice of orbitals often changes a share by 10 to 60% of itself, and typically moves a centre by 0.1 eV, or by 0.3 for an early metal's d and 0.7 for a metal's p."}, "notes": ["Our DFT code projects the states on free atoms' orbitals, made orthogonal by Löwdin's method, and our own script averages over energy, so counts and shares are approximate.", "A shell's centre is the mean energy of the middle 80% of its filled states, over all its element's atoms, and its marks are the means around their 10% and 90% points. Its count includes its share of the bonds, so a formally empty shell has one too.", "Energies are from the valence-band top, and states are counted down to −12 eV, or −17 for Tl 6s, Tl 6p, Pu 6d and S 3p. A shell may have gaps between its marks, so its centre is a mean and needn't be a level. Weight in a distant band can pull a mark far out, and the centre too.", "In reality the 5f states of Pu are much changed by spin–orbit coupling and by correlation, which are left out, so their figures are only a rough guide.", "The shares of the highest filled and the lowest empty state are means over any states that are degenerate with them. Those within 0.3 eV can differ, since a flatter band nearby can outweigh that state.", "The rest of the states lies in shells that aren't named, such as most elements' outer s, or in no orbital, as between the atoms. Most metals' empty p shells aren't projected on, so their neighbours' counts and shares take in part of that weight.", "The d shell of Pu is wide enough to take in part of the neighbours' states, so its weight in the filled states can be too high.", "These states are calculated without spin–orbit coupling, which would split Tl 6p.", "The remaining notes are on the crystal's structure and ground state.", "A partly filled 5f shell has several states in r²SCAN, and a calculation can end in one that is up to 0.1 eV per atom above the lowest, with another gap and another ranking of the magnetic orders.", "r²SCAN puts the filled 5f levels of plutonium too high and the empty ones too low, so the real gap may be much wider than r²SCAN's.", "r²SCAN+rVV10 can choose the wrong magnetic order, or give one to a crystal that really has none."], "caution": "The crystal's structure or ground state is in some doubt; see the notes after the results.", "values": {"filled_shells": {"Tl 6s": {"electrons_per_atom": 1.9, "centre_eV": -5.16, "lower_mark_eV": -6.7, "upper_mark_eV": -2.0}, "Tl 6p": {"electrons_per_atom": 0.9, "centre_eV": null, "lower_mark_eV": null, "upper_mark_eV": -2.5}, "Pu 6d": {"electrons_per_atom": 2.0, "centre_eV": null, "lower_mark_eV": null, "upper_mark_eV": -2.2}, "Pu 5f": {"electrons_per_atom": 5.3, "centre_eV": -1.01, "lower_mark_eV": -2.4, "upper_mark_eV": -0.5}, "S 3p": {"electrons_per_atom": 4.5, "centre_eV": -3.25, "lower_mark_eV": -4.8, "upper_mark_eV": -2.1}}, "shares_within_0.3_eV_of_the_valence_band_top_percent": {"Pu 5f": 62, "S 3p": 31, "Pu 6d": 4, "Tl 6p": 1, "the rest": 2}, "shares_within_0.3_eV_of_the_conduction_band_bottom_percent": {"Pu 5f": 89, "Pu 6d": 3, "S 3p": 3, "Tl 6p": 3, "the rest": 1}, "shares_of_the_highest_filled_state_percent": {"Pu 5f": 58, "S 3p": 40, "Tl 6p": 1, "the rest": 2}, "shares_of_the_lowest_empty_state_percent": {"Pu 5f": 96, "Tl 6p": 2, "Pu 6d": 1}}, "structure": {"cell": {"a": 4.114, "c": 22.06}, "sites": [["Tl", "3a", 0, 0, 0], ["Pu", "3b", 0, 0, 0.5], ["S", "6c", 0, 0, 0.2339]], "relaxed_in": "r²SCAN+rVV10", "starting_structure": "a calculated one from the Alexandria database"}, "ground_state": {"method": "r²SCAN+rVV10", "program": "our DFT code", "energy_above_hull_meV_per_atom": 0, "magnetic_order": "antiferromagnetic", "kind_of_order_is_decided_in_this_method": false}, "notes_on_the_results": {"notes": ["Part of Tl 6p lies far down, among the s bands, which pull its lower mark down to −12.9 eV, and can pull its centre too, which comes out at −5.00 eV, so neither is given as a value.", "Part of Pu 6d lies far down, among the s bands, which pull its lower mark down to −13.1 eV, and can pull its centre too, which comes out at −5.36 eV, so neither is given as a value.", "The remaining notes are on the crystal's structure and ground state.", "The ground state's moments on plutonium are the spins alone, without the orbital moments that spin–orbit coupling brings. The real moments on plutonium, and their order, may be quite different, or they may vanish.", "The magnetic order is undecided, since the lowest states are too close to rank with confidence.", "A distortion to a lower symmetry strains the crystal by up to 0.8%, which is averaged out in the structure that is given."]}, "run_times": {"this_property": ["Our DFT code, r²SCAN+rVV10 single point with density of states (8 atoms, 192 k-points, 1,024-point k-mesh for the density of states, spin-polarised): 91 s on 16 vCPUs (Intel Xeon)."]}}